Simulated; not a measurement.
{"reaction": "BH2F → BH + HF", "what": "Reductive elimination of H–F from fluoroborane, in the gas", "about": "Each species is calculated as one uncharged molecule in vacuum, in its lowest form found, whatever its form in a real solid, liquid or vapour. Molecules are chosen to fill series, and some have never been made.", "series": ["Reductive elimination of H–F from MH2F, in the gas", "Reductive elimination of H–X from BH2X, in the gas"], "method": {"program": "The DFT code, in Gaussian basis sets, with all electrons and scalar relativity (X2C).", "structures": "Shapes, conformers and spins were searched with the learned potential OrbMol-v2. The lowest few of each spin were then relaxed in PBE0-D3(BJ), which also gave the harmonic vibrations. That used x2c-TZVPPall on C and H, and the energies' basis on other atoms.", "energies": "Single points on those structures, each with a search for lower electronic states, in x2c-TZVPPall (quadruple zeta from K on) with added diffuse functions, and with no counterpoise correction. Open shells are unrestricted, and so is a singlet where that lowers it. Each species has the spin that is lowest in ωB97M-V, which is the main method. ωB97M(2) is a double hybrid.", "CCSD(T)": "On restricted Hartree–Fock orbitals, in x2c-TZVPPall, plus MP2's change on going to x2c-QZVPPall with added diffuse functions. Hf to Hg instead have cc-pwCVTZ-PP and cc-pwCVQZ-PP, with core potentials. The valence is correlated, with any shells just under it, and the rest is frozen. It isn't extrapolated to a complete basis.", "thermal_terms": "An ideal gas at 1 bar, of rigid rotors with PBE0-D3(BJ)'s unscaled harmonic vibrations. The entropy of modes under about 100 cm⁻¹ is damped by Grimme's formula. Only one conformer counts, so entropies and free energies of floppy molecules are rough. All the methods share these terms, and the spin–orbit shift.", "charges_and_bond_orders": "Intrinsic charges and spin populations come from the DFT code's own form of intrinsic atomic orbitals, and bond orders are Wiberg–Mayer indices in similar orbitals.", "spin_orbit_coupling": "Only degenerate radicals' first-order lowering is counted, from their PBE0 orbitals, or for a free atom from the DFT code's built-in PBE atom."}, "check_against_measurements": "This reaction counts as unchecked, as the check had too few cases like it. On 16 measured enthalpies of reductive elimination (of H2, CH4, SiH4 or a halogen, mostly from groups 13 and 14), ωB97M-V is off by a mean of 11 kJ/mol (3.7%), and passes the marks that were set beforehand.", "check_of_the_search": "Of 139 random reactions that were searched again, with 2.5 times the effort and other random starts, 0 of 263 species and 2 of 32 saddles came out over 4 kJ/mol lower. The largest fall in a barrier was 41 kJ/mol (13%). The reaction enthalpies moved by a mean of 0.1 kJ/mol (0.04%). That leaves out 1 whose repeat hadn't ended.", "doubts": ["Some of these results are doubtful; see the notes after them."], "products_less_reactants": {"enthalpy_at_298_K_kJ_per_mol": {"ωB97M-V": 489.9, "PBE0-D3(BJ)": 505.1, "r²SCAN-D4": 512.0, "ωB97M(2)": 493.9, "CCSD(T)": 469.8}, "agreement": "The 5 values agree on its sign. They span 42 kJ/mol, or 9% of ωB97M-V's.", "its_parts_kJ_per_mol": {"ωB97M-V electronic energy": 502.9, "spin–orbit shift": 0.0, "PBE0-D3(BJ) zero-point energy": -20.2, "heating to 298 K": 7.2}, "PBE0-D3(BJ)_entropy_at_298_K_J_per_mol_K": 123, "ωB97M-V_Gibbs_energy_at_1_bar_kJ_per_mol": {"298 K": 453, "500 K": 427, "700 K": 401}, "D3(BJ)_dispersion's_part_of_PBE0's_value_kJ_per_mol": 1.1}, "barrier": {"path": "One step, in the reactant's spin, in which a hydrogen moves from the centre to the ligand, which leaves. No other mechanism was searched, and one may be faster.", "search": "It's the lowest found in 16 tries with the learned potential OrbMol-v2, refined in PBE0-D3(BJ). It was followed downhill to both sides in PBE0-D3(BJ) too.", "check_against_measurements": "This reaction counts as unchecked, as the check had too few cases like it. A check on 9 measured activation energies (of β-hydride elimination from alkyls of B, Al and Ga, and of the decay of SiH4, Si2H6 and GeH4) missed its marks, as only 5 gave a saddle in PBE0. With ωB97M-V added for such saddles, 9 of the same cases give one, and ωB97M-V is off by a mean of 10 kJ/mol (6.3%), and most on Si2H6, whose saddle lies under its products. Its changes between like molecules are 83% off, and too few are clear for a verdict.", "notes": ["In enthalpy the saddle lies below the separate products, so parting those takes more than this barrier."], "from_the_separate_reactants_to_the_saddle_without_tunnelling": {"enthalpy_at_298_K_kJ_per_mol": {"ωB97M-V": 474.2, "PBE0-D3(BJ)": 477.9, "r²SCAN-D4": 477.0, "ωB97M(2)": 481.6, "CCSD(T)": 470.8}, "agreement": "The 5 values agree on its sign. They span 11 kJ/mol, or 2% of ωB97M-V's.", "its_parts_kJ_per_mol": {"ωB97M-V electronic energy": 489.8, "spin–orbit shift": 0.0, "PBE0-D3(BJ) zero-point energy": -16.4, "heating to 298 K": 0.8}, "PBE0-D3(BJ)_entropy_at_298_K_J_per_mol_K": 14, "ωB97M-V_Gibbs_energy_at_1_bar_kJ_per_mol": {"298 K": 470, "500 K": 467, "700 K": 463}, "D3(BJ)_dispersion's_part_of_PBE0's_value_kJ_per_mol": -0.4}, "saddle_in_PBE0-D3(BJ)": {"imaginary_wavenumber_cm⁻¹": 373, "breaking": [{"bond": "B–H", "length_Å": 1.545, "order": 0.39}, {"bond": "B–F", "length_Å": 2.029, "order": 0.43}], "forming": [{"bond": "F–H", "length_Å": 1.021, "order": 0.46}], "moving_hydrogen's_intrinsic_charge_e": 0.39, "centre's_intrinsic_charge_e": 0.03, "atoms_Å": "B 0.000 0.000 0.000; H 0.070 -1.164 -0.323; H -0.473 0.680 1.304; F -0.737 -0.116 1.887"}}, "rates": {"method": "Transition-state theory for this one path, with no tunnelling or recrossing. It's capped where the step or its reverse would outrun the collisions of hard spheres 5 Å across. It's the forward rate alone, in the high-pressure limit, so a small molecule at a reactor's pressure can be far slower, and a surface far faster. The rates aren't checked against measurements, and an error of 10 kJ/mol changes one 8-fold at 300 °C. The methods share their entropies, whose error can be tenfold too, and isn't in the spread.", "200 °C": {"log10_of_the_rate_per_s": {"ωB97M-V": -38.6, "PBE0-D3(BJ)": -39.1, "r²SCAN-D4": -39.9, "ωB97M(2)": -39.4, "CCSD(T)": -38.2}, "spread_across_methods_in_powers_of_ten": 1.7, "in_ωB97M-V": {"set_by": "the saddle", "ΔH_kJ_per_mol": 475, "log10_of_the_prefactor_of_exp(−ΔH/RT)_per_s": 13.9}}, "300 °C": {"log10_of_the_rate_per_s": {"ωB97M-V": -29.3, "PBE0-D3(BJ)": -29.7, "r²SCAN-D4": -30.0, "ωB97M(2)": -30.0, "CCSD(T)": -29.0}, "spread_across_methods_in_powers_of_ten": 1.0, "in_ωB97M-V": {"set_by": "the saddle", "ΔH_kJ_per_mol": 475, "log10_of_the_prefactor_of_exp(−ΔH/RT)_per_s": 14.0}}, "400 °C": {"log10_of_the_rate_per_s": {"ωB97M-V": -22.8, "PBE0-D3(BJ)": -23.1, "r²SCAN-D4": -23.1, "ωB97M(2)": -23.4, "CCSD(T)": -22.6}, "spread_across_methods_in_powers_of_ten": 0.8, "in_ωB97M-V": {"set_by": "the saddle", "ΔH_kJ_per_mol": 476, "log10_of_the_prefactor_of_exp(−ΔH/RT)_per_s": 14.1}}}, "species": [{"species": "BH2F", "name": "fluoroborane", "formula": "H2BF", "spin": "singlet", "starts_relaxed": {"by the learned potential": 16, "by DFT, until clearly higher": 3}, "in_PBE0-D3(BJ)": {"bonds_to_the_centre": [{"ligand": "H", "count": 2, "distances_Å": {"B–H": 1.197}, "bond_order": 0.97, "relaxed_force_constant_N_per_m": 375, "ligand's_intrinsic_charge_e": -0.01}, {"ligand": "F", "count": 1, "distances_Å": {"B–F": 1.317}, "bond_order": 1.07, "relaxed_force_constant_N_per_m": 700, "ligand's_intrinsic_charge_e": -0.33}], "angles_degrees": {"F–B–H": [118], "H–B–H": [124]}, "centre's_charge_e": {"intrinsic": 0.34, "Bader": 2.1}, "dipole_moment_D": 0.75, "highest_filled_level_eV": -9.34, "orbital_gap_eV": 8.09, "zero_point_energy_kJ_per_mol": 59.1, "entropy_at_298_K_J_per_mol_K": 223, "strongest_harmonic_infrared_bands_[cm⁻¹,km/mol]": [[1015, 52], [1078, 67], [1358, 176], [2573, 71], [2678, 174]], "atoms_Å": "B 0.000 0.000 0.000; H 0.313 -0.759 -0.870; H -0.028 1.190 -0.119; F -0.337 -0.509 1.167"}}, {"species": "BH", "name": "boron monohydride", "formula": "HB", "spin": "singlet", "spins_tried": ["singlet", "triplet"], "starts_relaxed": {"by the learned potential": 18, "by DFT, until clearly higher": 2}, "in_PBE0-D3(BJ)": {"bonds_to_the_centre": [{"ligand": "H", "count": 1, "distances_Å": {"B–H": 1.234}, "bond_order": 1.0, "relaxed_force_constant_N_per_m": 301, "ligand's_intrinsic_charge_e": 0.01}], "centre's_charge_e": {"intrinsic": -0.01, "Bader": 0.68}, "dipole_moment_D": 1.41, "highest_filled_level_eV": -6.81, "orbital_gap_eV": 4.51, "zero_point_energy_kJ_per_mol": 14.1, "entropy_at_298_K_J_per_mol_K": 172, "strongest_harmonic_infrared_bands_[cm⁻¹,km/mol]": [[2352, 261]], "atoms_Å": "B 0.000 0.000 0.000; H -0.679 0.553 0.870"}}, {"species": "HF", "name": "hydrogen fluoride", "formula": "HF", "smiles": "F", "spin": "singlet"}], "notes_on_the_results": {"doubts": ["The DFT code warned of BH in r²SCAN-D4 (unstable start), so that method's value is less sure."]}, "run_times": ["search over shapes, conformers and spins, with the learned potential OrbMol-v2, 3 runs (2 to 4 atoms): 10 to 12 s each on 4 vCPUs (AMD EPYC).", "PBE0-D3(BJ) relaxations and vibrations, in the DFT code, 3 runs (2 to 4 atoms): 4 to 19 s each on 4 vCPUs (AMD EPYC).", "single points in four functionals, with PBE0's charges and bond orders, in the DFT code, 4 runs (2 to 4 atoms): 9 to 29 s each on 4 vCPUs (AMD EPYC).", "CCSD(T) in a triple-zeta basis, and MP2 in a quadruple-zeta one, in the DFT code, 4 runs (2 to 4 atoms): 3 to 8 s each on 4 vCPUs (AMD EPYC).", "search for the saddle point, with the learned potential OrbMol-v2 (4 atoms): 26 s on 4 vCPUs (AMD EPYC).", "PBE0-D3(BJ) saddle search and vibrations, in the DFT code (4 atoms): 31 s on 4 vCPUs (AMD EPYC)."]}